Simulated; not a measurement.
{"fragment": "cyclo[C(O)CCH2CHCHCHCHCH]", "formula": "C8H7O", "face": "Rh(100)", "about": "Part of a network of reactions for the thermal atomic layer deposition of Rh on itself. The slab was cut from the crystal at rev-vdW-DF2's lattice (a = 3.811 Å), and is 7.6 Å thick, with its lowest 60% of atoms held. In rev-vdW-DF2 its surface energy is 14% above that of the lowest face that was tried, (111). In rev-vdW-DF2's tests of this slab with Cl, CO and an adatom, a finer k-mesh than the energies' moved an energy of adsorption by up to 0.01 eV (0.6%), a wider cell (where the site was the same) by 0.007 eV (0.4%), and more held layers by 0.02 eV (1.1%), where the percentages are of those energies' mean size.", "method": "Plane-wave PAW DFT. rev-vdW-DF2 made the structures and vibrations, from starts that learned potentials proposed, and r²SCAN+rVV10, optB88-vdW and RPBE are single points on those structures. optB88-vdW is close kin to rev-vdW-DF2, so their agreement shows little, and RPBE has no dispersion, so it binds large fragments too weakly. A star marks what is adsorbed. Each fragment is alone in its cell on a clean face, where a film that grows is crowded and rough. Energies are electronic, with no zero-point energy unless they say so. The slab is Rh80, with its lowest 48 atoms held, in a cell of 1.16 nm² by 25 Å, with a dipole correction. Its k-mesh is 2×2 shifted for structures and 3×3 for energies, which are extrapolated from a Gaussian smearing of 0.2 eV. Each energy had a search for lower electronic states. rev-vdW-DF2's also tested for a magnet, and the other methods have spin only where it found one. Free molecules and solids were relaxed in rev-vdW-DF2 too, in cells and meshes of their own, and each method has one cutoff for them and the slab. Atoms count as bonded within 1.22 times the sum of their covalent radii plus 0.1 Å, and hollows of different stacking aren't told apart. Wavenumbers are with the slab held still, so by the reduced mass the stretch of a bond to one of its atoms is too low, by up to about half where that atom is much the lighter.", "search": "The learned potential PET-MAD relaxed 112 starts, which were made by docking it at random sites. It then tried 96 changes to the lowest. Another learned potential relaxed 144 more starts. DFT relaxed 5 of the proposed structures.", "known_errors": ["Against 9 binding energies of H, O and small molecules on Ru, Rh and Ir, derived from measurements, the mean absolute error was 0.33 eV (29% of the mean size) in rev-vdW-DF2, 0.49 (43%) in r²SCAN+rVV10, 0.33 (29%) in optB88-vdW and 0.29 (25%) in RPBE. In rev-vdW-DF2, all of them were too strong. RPBE's error is mostly that of NH₃ and two alkanes, which it binds too weakly or not at all. In rev-vdW-DF2, 7 differences between them of over 0.2 eV (0.61 on average) were 25% off, and 100% had the right sign. So rev-vdW-DF2 missed our pass mark (0.2 eV and 25%, with differences under 50% off and 85% right in sign). Trends between faces are barely tested. No measured case had a halogen, a precursor or a large ligand, or was on Mo or a compound.", "A random 75 early fragments were searched again, about three times as hard and from another seed. In rev-vdW-DF2 that found a state over 0.1 eV lower (3% of a mean formation energy) in 6 of them, by at most 0.8 eV. The larger ones among them had had about 50 to 65 starts on PET-MAD, where later ones have 112."], "first_starts_that_became_something_else_on_PET-MAD": {"cyclo[C(O)CCH2CHCHCCHCH]* + H*": 3, "[O][C]1[CH][CH][CH][CH][CH]2[CH2][C]12*": 3, "[O][C]1[C]2[CH2][CH][CH][CH][CH][CH]12*": 3, "[O][C]1[CH][CH][CH]2[CH][CH][CH2][C]12*": 3, "others": 19}, "formation_energy_eV": {"reaction": "H2O(g) + 8 CH4(g) → cyclo[C(O)CCH2CHCHCHCHCH]* + 13.5 H2(g)", "rev-vdW-DF2": 7.33, "r²SCAN+rVV10": 8.07, "optB88-vdW": 7.43, "RPBE": 10.77, "range": "3.44 eV, 41% of their mean size (0.74 eV without RPBE)", "signs": "agree"}, "in_rev-vdW-DF2": {"bonded": "O to 1 Rh; C to 1 Rh (×6); C to 2 Rh", "bonds_to_the_slab_Å": {"O1–Rh(s)": [2.05], "C2–Rh(s)": [2.27], "C3–Rh(s)": [2.04, 2.05], "C7–Rh(s)": [2.14], "C9–Rh(s)": [2.19], "C11–Rh(s)": [2.29], "C13–Rh(s)": [2.33], "C15–Rh(s)": [2.13]}, "own_bonds_Å": {"O1–C2": 1.33, "C2–C3": 1.48, "C3–C4": 1.52, "C4–C7": 1.53, "C7–C9": 1.47, "C9–C11": 1.44, "C11–C13": 1.46, "C2–C15": 1.46, "C13–C15": 1.46}, "bader_charge_e": -0.72, "bader_charges_e": {"O1": -0.99, "C2": 0.61, "C3": -0.19, "C4": 0.06, "C7": -0.12, "C9": -0.08, "C11": -0.08, "C13": -0.08, "C15": -0.1}, "work_function_eV": {"clean": 5.37, "with_it": 4.64}, "d_band_centre_of_the_bonded_atoms_when_clean_eV": -1.69, "largest_move_of_a_slab_atom_Å": 0.15, "wavenumbers_cm-1": "86 122 152 227 264 280 324 326 355 358 381 453 472 527 549 613 626 709 734 754 787 812 848 858 911 950 997 1030 1041 1104 1149 1170 1208 1230 1254 1280 1343 1363 1385 1397 1414 2615 2909 2962 2978 2983 3013 3045", "poses_and_their_eV_above_it_on_the_structures_mesh": [["O to 1 Rh; C to 1 Rh (×6); C to 2 Rh", 0.0], ["O to 2 Rh; C to 1 Rh (×6); C to 2 Rh", 0.15], ["O to 2 Rh; C to 2 Rh (×2); C to 1 Rh (×5)", 0.18], ["O to 2 Rh; C to 1 Rh (×3); C to 2 Rh (×2); H to 1 Rh", 0.36]], "structure_Å": "O1 0.00 0.00 2.05; C2 0.72 -1.10 1.86; C3 2.16 -0.90 1.56; C4 3.15 -1.38 2.60; H5 2.68 -1.63 3.57; H6 3.94 -0.64 2.79; C7 3.74 -2.60 1.89; H8 4.87 -2.64 1.97; C9 3.21 -3.96 2.07; H10 3.94 -4.69 2.45; C11 1.85 -4.41 2.18; H12 1.78 -5.42 2.60; C13 0.54 -3.78 2.13; H14 -0.22 -4.42 2.59; C15 0.08 -2.38 2.12; H16 -0.92 -2.26 2.53; Rh(s) -0.07 0.59 0.09; Rh(s) -0.03 -2.16 0.01; Rh(s) 2.65 0.50 0.13; Rh(s) 2.73 -2.16 0.05; Rh(s) 2.74 -4.84 0.12; Rh(s) 0.01 -4.81 0.10"}, "run_times": ["a search for a fragment's poses with the learned potential PET-MAD (96 atoms): 849 s on 16 vCPUs (AMD EPYC).", "relaxations with a learned potential, and not DFT (96 atoms): 11 s on one shared H100.", "rev-vdW-DF2 relaxation of a slab, 6 runs (80 to 96 atoms): 67 to 379 s each on 16 vCPUs (AMD EPYC, Intel Xeon).", "rev-vdW-DF2 single point on a slab, with a search for lower electronic states, 3 runs (80 to 96 atoms): 36 to 509 s each on 16 vCPUs (AMD EPYC).", "r²SCAN+rVV10 single point on a slab, with a search for lower electronic states, 2 runs (80 to 96 atoms): 157 to 682 s each on 16 vCPUs (AMD EPYC, Intel Xeon).", "optB88-vdW single point on a slab, with a search for lower electronic states, 2 runs (80 to 96 atoms): 129 to 183 s each on 16 vCPUs (Intel Xeon).", "RPBE single point on a slab, with a search for lower electronic states, 2 runs (80 to 96 atoms): 61 to 153 s each on 16 vCPUs (AMD EPYC, Intel Xeon).", "rev-vdW-DF2 force constants of an adsorbate by finite differences in the DFT code, 3 runs (96 atoms): 1,461 to 3,324 s each on 16 vCPUs (Intel Xeon)."]}